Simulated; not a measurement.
{"formula": "Cs2InVBr6", "space_group": "Fm-3m", "property": "band gap", "method": {"name": "HSE06, without phonons or spin–orbit coupling", "program": "dft", "known_error": "In our tests on 44 magnetic insulators of 3d metals, HSE06 missed the measured gap, mostly an edge of absorption, by 0.7 eV on average, and was usually too wide."}, "notes": ["Whether the gap is direct is judged in the zone of the magnetic cell, which is twice as large as the crystal's primitive cell and folds its bands.", "HSE06 can hold up moments and open a false gap in a compound that is really a metal, as many with one d electron or a mixed valence are.", "HSE06 with spin–orbit coupling isn't set up here for magnets.", "Spin–orbit coupling, which is left out, may change this gap.", "The remaining notes are on the crystal's structure and ground state.", "r²SCAN+U+rVV10 can choose the wrong magnetic order, or give one to a crystal that really has none."], "structure": {"cell": {"a": 11.165}, "sites": [["Cs", "8c", 0.25, 0.25, 0.25], ["In", "4a", 0, 0, 0], ["V", "4b", 0.5, 0.5, 0.5], ["Br", "24e", 0.2709, 0, 0]], "relaxed_in": "r²SCAN+U+rVV10 (U = 1 eV on V)", "starting_structure": "a calculated one from the Alexandria database"}, "values": {"band_gap_eV": 1.33, "gap_type": "indirect", "least_direct_gap_eV": 1.37, "band_gap_with_spin_orbit_eV": null, "sizes_of_the_largest_moments_within_atomic_spheres_μB": {"V": 1.89}}, "ground_state": {"method": "r²SCAN+U+rVV10", "program": "dft", "energy_above_hull_meV_per_atom": 106, "band_gap_eV": 0.58, "magnetic_order": "antiferromagnetic"}, "run_times": {"this_property": ["HSE06 single point with band energies (20 atoms, 15 k-points, bands at 5 k-points, spin-polarised): 69 s on 32 vCPUs (Intel Xeon)."]}}